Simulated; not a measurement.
{"material": "amorphous Si₈₆Ca₈B₆ oxynitride with 35% N", "family": "silicate glasses and oxynitrides", "design": {"base": "Si", "second": "B", "second_percent": 6, "third": "Ca", "third_percent": 8, "fourth": null, "fourth_percent": 0, "nitrogen": 35}, "nominal_atomic_percent": {"B": 2.3, "Ca": 3.07, "N": 21.58, "O": 40.08, "Si": 32.97}, "method": "One cell of this glass, which learned potentials quenched from the melt and DFT then relaxed. One cell's values scatter about the glass's. Springs kept the hot anions from pairing. So fast a quench leaves more disorder than a real glass has, and the composition may really crystallise or unmix. VASP then calculated the cells in r²SCAN+rVV10 at one k-point, without spin. A learned potential proposes how the ions follow a strain or a field, and directions in which it slides are pinned. That can leave one cell's modulus a fifth too high. The moduli are Voigt's averages, an upper bound. Neighbours are counted within 1.32 times the cation's usual distance to its three nearest anions, and their means are over the cations. The mean bond length averages each kind of bond's median. The formation energy is from the elements' crystals and molecules, with no correction. The electrons' responses are plain r²SCAN's. The spectrum is of independent electrons on a finer mesh, with the empty bands raised by HSE06's shift. Tauc's line is fitted where α is 30,000 to 200,000 per cm, and no gap is given where it ends well below the cells' lowest transitions. The index is at 633 nm, from ε∞ in a finite field, with that spectrum's dispersion.", "check_against_measurements": {"summary": "Against measurements on dense films and bulk glasses of oxides and oxynitrides, this method's mean error, and its root-mean-square error in a change, were: density 1% low and 5% (45 cases); Young's modulus 18% low and 21% (29 cases); index 1% high and 3% (34 cases); dielectric constant κ 3% low and 37% (76 cases); Tauc gap 13% low and 23% (31 cases, and 1 with no value). Over amorphous materials of all sorts, they were 1% high and 2% for 50 bond lengths, and 1% high and 13% for 53 coordination numbers. No formation energy or thermal conductivity was compared.", "properties": {"density": {"bar": "met", "least_change_taken_as_resolved": "12%"}, "Young's modulus": {"bar": "missed, with an error in a change of 21% (23% among films), against a bar of 11% and 64% for predicting no change", "least_change_taken_as_resolved": "26%"}, "refractive index": {"bar": "missed, with an error in a change of 4.1% among films, against a bar of 3.5% and 19% for predicting no change", "least_change_taken_as_resolved": "7%"}, "dielectric constant κ": {"bar": "missed, with an error in a change of 37% (45% among films), against a bar of 15% and 90% for predicting no change", "least_change_taken_as_resolved": "45%"}, "Tauc gap": {"bar": "missed, with an error in a change of 23%, against a bar of 9% and 39% for predicting no change", "least_change_taken_as_resolved": "26%"}, "mean bond length": {"bar": "missed, with an error in a change of 2.7% among films, against a bar of 2% and 22% for predicting no change", "least_change_taken_as_resolved": "4%"}, "mean coordination number": {"bar": "missed, with an error in a change of 13% (15% among films), against a bar of 10% and 69% for predicting no change", "least_change_taken_as_resolved": "17%"}}}, "atoms_in_the_cell": {"B": 2, "Ca": 3, "N": 22, "O": 41, "Si": 34}, "density_g_per_cm3": 2.584, "youngs_modulus_gpa": 112.373, "mean_coordination": 4.128, "mean_bond_length_angstrom": 1.767, "formation_energy_ev_per_atom": -2.18, "static_dielectric_constant": 6.188, "refractive_index": 1.687, "tauc_gap_ev": 5.187, "bulk_modulus_gpa": 73.244, "shear_modulus_gpa": 45.155, "electronic_dielectric_constant": 2.792, "hse06_gap_between_levels_at_gamma_ev": 3.489, "failures": [], "structure_from_the_learned_potential": {"cubic_cell_side_angstrom": 11.017, "positions_angstrom": {"B": [[2.649, 7.628, 5.591], [2.729, 6.226, 0.963]], "Ca": [[5.964, 3.899, 2.308], [5.17, 7.729, 3.298], [2.873, 10.893, 0.832]], "N": [[0.607, 0.69, 1.539], [1.048, 3.269, 0.537], [7.026, 7.502, 7.21], [7.816, 6.024, 5.431], [2.569, 8.181, 8.785], [9.865, 2.804, 8.372], [7.775, 4.972, 8.355], [2.808, 2.916, 2.935], [2.636, 10.325, 6.893], [1.427, 7.565, 6.299], [3.253, 10.756, 9.671], [9.593, 8.169, 5.453], [3.207, 4.91, 1.609], [2.23, 5.758, 8.545], [6.995, 8.681, 4.606], [5.816, 1.109, 9.56], [6.49, 8.191, 1.444], [9.157, 6.896, 3.13], [5.105, 9.483, 8.499], [6.91, 0.645, 4.913], [2.847, 0.32, 4.095], [2.908, 8.598, 4.515]], "O": [[0.716, 0.636, 8.754], [0.678, 2.854, 4.554], [4.962, 6.803, 8.733], [7.966, 4.931, 2.666], [5.577, 3.792, 9.958], [10.531, 4.96, 9.806], [4.354, 2.207, 5.404], [4.312, 5.0, 4.178], [0.678, 4.704, 6.509], [9.985, 4.704, 4.502], [8.401, 1.747, 2.782], [5.139, 10.291, 0.397], [5.662, 5.061, 6.579], [8.237, 3.958, 10.468], [1.576, 9.556, 2.318], [0.164, 0.213, 4.177], [7.053, 8.157, 9.78], [1.646, 3.051, 8.292], [6.447, 5.864, 10.937], [0.601, 1.319, 6.554], [0.573, 7.623, 3.656], [10.224, 4.956, 1.405], [2.868, 7.245, 2.169], [7.613, 10.862, 1.149], [7.037, 3.05, 4.616], [5.148, 1.889, 3.218], [9.41, 1.905, 0.503], [3.583, 6.658, 10.935], [10.036, 9.518, 2.839], [3.917, 2.395, 0.444], [10.823, 7.497, 8.049], [1.658, 5.167, 4.073], [1.356, 6.072, 0.484], [4.885, 10.123, 5.456], [10.958, 9.866, 6.935], [3.744, 6.82, 5.919], [8.66, 6.844, 0.45], [3.197, 4.263, 6.502], [6.651, 2.307, 0.847], [9.408, 1.803, 5.248], [5.672, 10.169, 2.941]], "Si": [[3.574, 1.748, 3.912], [6.233, 10.128, 4.531], [0.306, 4.896, 0.202], [4.964, 10.741, 9.754], [5.8, 1.949, 4.749], [7.101, 5.767, 6.982], [0.295, 10.553, 2.692], [10.98, 1.52, 5.046], [3.353, 9.667, 8.409], [1.436, 7.191, 7.996], [8.681, 5.57, 4.101], [7.84, 7.798, 5.699], [10.982, 1.97, 0.84], [3.446, 6.794, 9.348], [3.276, 10.2, 5.222], [1.954, 4.436, 7.529], [6.912, 4.712, 9.867], [2.749, 3.278, 1.215], [5.46, 2.292, 10.578], [9.011, 5.964, 1.73], [8.095, 1.75, 4.362], [7.99, 1.41, 1.23], [0.481, 4.419, 4.927], [10.855, 8.279, 6.578], [10.048, 8.152, 3.754], [2.946, 4.59, 3.274], [7.11, 7.358, 0.165], [1.974, 8.2, 3.126], [1.097, 10.895, 7.341], [6.04, 8.072, 8.5], [9.227, 4.123, 9.128], [0.294, 2.137, 8.196], [4.256, 5.277, 5.864], [6.322, 9.847, 1.442]]}}, "structure_relaxed_by_dft": {"cubic_cell_side_angstrom": 10.982, "positions_angstrom": {"B": [[2.644, 7.601, 5.577], [2.733, 6.212, 0.961]], "Ca": [[5.861, 4.032, 2.162], [5.157, 7.692, 3.353], [2.866, 10.826, 0.842]], "N": [[0.611, 0.676, 1.507], [1.053, 3.252, 0.493], [7.008, 7.479, 7.189], [7.775, 6.014, 5.404], [2.581, 8.162, 8.761], [9.798, 2.779, 8.359], [7.745, 4.965, 8.344], [2.767, 2.907, 2.907], [2.623, 10.299, 6.878], [1.426, 7.532, 6.289], [3.259, 10.773, 9.636], [9.569, 8.125, 5.435], [3.208, 4.891, 1.586], [2.228, 5.738, 8.526], [7.005, 8.687, 4.588], [5.882, 1.069, 9.577], [6.482, 8.133, 1.49], [9.123, 6.863, 3.11], [5.094, 9.452, 8.485], [6.869, 0.679, 4.862], [2.846, 0.311, 4.06], [2.903, 8.568, 4.505]], "O": [[0.688, 0.623, 8.747], [0.692, 2.848, 4.537], [4.968, 6.761, 8.697], [7.913, 4.915, 2.629], [5.553, 3.767, 9.932], [10.497, 4.96, 9.762], [4.331, 2.239, 5.345], [4.298, 4.989, 4.15], [0.65, 4.686, 6.501], [9.934, 4.672, 4.477], [8.44, 1.746, 2.778], [5.105, 10.194, 0.402], [5.641, 5.03, 6.562], [8.214, 3.95, 10.453], [1.573, 9.513, 2.298], [0.173, 0.198, 4.165], [7.023, 8.116, 9.771], [1.631, 3.032, 8.279], [6.417, 5.818, 10.958], [0.597, 1.319, 6.539], [0.57, 7.596, 3.646], [10.204, 4.916, 1.4], [2.869, 7.204, 2.175], [7.556, 10.825, 1.193], [7.038, 3.085, 4.581], [5.127, 1.935, 3.151], [9.367, 1.857, 0.47], [3.6, 6.654, 10.903], [9.995, 9.482, 2.811], [3.921, 2.374, 0.437], [10.785, 7.471, 8.043], [1.65, 5.166, 4.069], [1.359, 6.065, 0.47], [4.874, 10.084, 5.475], [10.916, 9.833, 6.913], [3.747, 6.795, 5.898], [8.646, 6.811, 0.428], [3.165, 4.245, 6.469], [6.633, 2.33, 0.88], [9.389, 1.806, 5.245], [5.598, 10.112, 2.953]], "Si": [[3.559, 1.748, 3.867], [6.206, 10.114, 4.532], [0.318, 4.879, 0.189], [4.968, 10.704, 9.74], [5.784, 1.997, 4.683], [7.075, 5.744, 6.956], [0.293, 10.517, 2.668], [10.955, 1.514, 5.024], [3.349, 9.661, 8.389], [1.434, 7.173, 7.989], [8.629, 5.537, 4.073], [7.821, 7.786, 5.683], [10.942, 1.953, 0.802], [3.452, 6.774, 9.315], [3.268, 10.176, 5.211], [1.935, 4.416, 7.513], [6.884, 4.694, 9.848], [2.734, 3.257, 1.191], [5.464, 2.263, 10.564], [8.994, 5.93, 1.713], [8.079, 1.763, 4.35], [7.96, 1.408, 1.244], [0.467, 4.409, 4.914], [10.822, 8.245, 6.562], [10.008, 8.123, 3.737], [2.922, 4.577, 3.252], [7.09, 7.323, 0.191], [1.974, 8.17, 3.121], [1.086, 10.862, 7.331], [6.028, 8.049, 8.475], [9.195, 4.116, 9.105], [0.274, 2.125, 8.187], [4.24, 5.248, 5.839], [6.282, 9.79, 1.471]]}}, "run_times": ["melt and quench on the learned potential PET-MAD-S 1.6, 6 runs (99 to 102 atoms): 3,271 to 5,141 s each on 4 vCPUs (AMD EPYC, Intel Xeon).", "r²SCAN+rVV10 relaxation in VASP, 6 runs (99 to 102 atoms): 239 to 806 s each on 16 vCPUs (AMD EPYC, Intel Xeon).", "r²SCAN response to a field in VASP, 4 runs (99 to 102 atoms): 588 to 1,860 s each on 16 vCPUs (AMD EPYC, Intel Xeon).", "r²SCAN+rVV10 force constants in VASP, 4 runs (99 to 102 atoms): 359 to 675 s each on 16 vCPUs (AMD EPYC, Intel Xeon).", "r²SCAN+rVV10 elastic constants in VASP, 6 runs (99 to 102 atoms): 588 to 1,296 s each on 16 vCPUs (AMD EPYC, Intel Xeon).", "HSE06 levels in VASP, 4 runs (99 to 102 atoms): 110 to 130 s each on 16 vCPUs (AMD EPYC, Intel Xeon).", "r²SCAN optical spectrum in VASP, 4 runs (99 to 102 atoms): 362 to 762 s each on 16 vCPUs (AMD EPYC, Intel Xeon)."]}